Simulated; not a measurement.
{"formula": "TlSmP2Se6", "space_group": "P2_1", "property": "effective masses", "method": {"name": "r²SCAN+rVV10 without spin–orbit coupling or phonons, as the bare bands' conductivity masses, averaged over each edge's carriers at 300 K", "program": "Our DFT code and BoltzTraP2 26.3.1", "known_error": "We have no test with 4f electrons in the core, and in our tests against HSE06 with spin–orbit coupling, r²SCAN's mean masses were 8% off for the electrons of 12 semiconductors and 13% off for the holes of nine, which were mostly too light."}, "notes": ["A carrier's mass is the harmonic mean over directions.", "The distance to the next band is the least at one k-point, among the states within 0.1 eV of the edge.", "Spin–orbit coupling on its heavy atoms can change the masses markedly.", "Real 4f levels, which are left out, can lie within the gap, and then take the place of a band edge.", "Coordinates of k are in the reciprocal axes of the conventional cell.", "The remaining notes are on the crystal's structure and ground state.", "Sm is calculated as trivalent, with its 4f electrons held in the core, so their moment and levels are left out. Its PAW file is pslibrary's, regenerated with an added f projector that was set by agreement with VASP.", "Sm's empty 4f level may really lie below the conduction band, and narrow the gap.", "The gap in r²SCAN+rVV10 is typically 20 to 30% too narrow, by our tests.", "The ground state's values with spin–orbit coupling are our DFT code's without it, plus the changes that VASP finds in r²SCAN, since our DFT code can't add it with our PAW files that hold 4f electrons in the core."], "structure": {"cell": {"a": 6.797, "b": 7.61, "c": 10.147, "beta": 90.78}, "sites": [["Tl", "2a", 0.1865, 0, 0.4923], ["Sm", "2a", 0.2876, 0.7809, 0.9979], ["P", "2a", 0.1874, 0.2876, 0.8211], ["P", "2a", 0.3104, 0.5066, 0.6991], ["Se", "2a", 0.0889, 0.6926, 0.2617], ["Se", "2a", 0.0969, 0.7151, 0.7275], ["Se", "2a", 0.1347, 0.4085, 0.0168], ["Se", "2a", 0.3487, 0.411, 0.5035], ["Se", "2a", 0.4242, 0.0887, 0.8231], ["Se", "2a", 0.4275, 0.0887, 0.1805]], "relaxed_in": "r²SCAN+rVV10", "starting_structure": "a calculated one from the Materials Project"}, "values": {"electron_mass_mₑ": 1.3, "electron_masses_by_direction_mₑ": {"at 24° from a": 0.97, "along b": 1.4, "at 9° from [101]": 1.9}, "electron_density_of_states_mass_mₑ": 1.4, "effective_density_of_conduction_states_at_300_K_per_cm3": 4e+19, "conduction_bottom_at": "Γ", "distance_to_the_next_conduction_band_eV": 0.35, "hole_mass_mₑ": 1.2, "hole_masses_by_direction_mₑ": {"along a": 0.67, "along b": 1.4, "along c": 4.5}, "hole_density_of_states_mass_mₑ": 1.6, "effective_density_of_valence_states_at_300_K_per_cm3": 4.8e+19, "valence_top_at": "zone-boundary point k = (0.5, 0, −0.5)", "distance_to_the_next_valence_band_eV": 0.09}, "ground_state": {"method": "r²SCAN+rVV10", "program": "our DFT code", "energy_above_hull_meV_per_atom": 0, "magnetic_order_without_4f_moments": "none"}, "run_times": {"this_property": ["Our DFT code, r²SCAN+rVV10 single point with band energies, 5 runs (20 atoms, 24 k-points): from 25 s (bands at 33 k-points) to 2.3 min (bands at 233 k-points) on 16 vCPUs (AMD EPYC), summing to 7.3 min.", "BoltzTraP2, band interpolation and Boltzmann transport (20 atoms, 4 bands, 488 irreducible k-points): 4 s on 4 vCPUs (AMD EPYC).", "Together these used 1.9 vCPU-hours."]}}